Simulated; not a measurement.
{"formula": "MgZn7O8", "space_group": "P3m1", "property": "phonon spectrum", "method": {"name": "harmonic phonons by finite displacements in r²SCAN", "program": "The DFT code for the forces and phonopy 4.13 for the interpolation, with our own scripts for the force constants and sums", "known_error": "In our tests of r²SCAN on insulators without moments, the highest optical frequency at Γ, without any longitudinal shift, was typically 1.3% from the measured one (91 crystals) and the entropy at 298 K 1.2% (62), with nine in ten within about 6 and 4%, but one soft polar mode was 30% too low."}, "notes": ["The force constants are from frozen waves at 6 distinct wavevectors, on a superlattice that is at least 12 Å across.", "The LO–TO splitting is from Born charges and ε∞ found by perturbation theory with r²SCAN.", "The optical frequencies at Γ are without the shift of the longitudinal modes.", "The sums over the modes are given whether or not the crystal survives to each temperature, and leave out anharmonicity and thermal expansion.", "An instability between the calculated wavevectors could be missed, as could a weak one to a uniform strain.", "The Debye temperature is that of a Debye spectrum with the same mean frequency, and can lie far from the usual one, which rests on the sound waves.", "The dispersion's lines are in the reciprocal axes of the conventional cell, and run from Γ up to the wave that doubles the primitive cell. A point with * is interpolated, which is least sure for the lowest branches, and can make a real mode imaginary. At ζ = 0 the longitudinal modes have their shift for that direction.", "The remaining notes are on the crystal's structure and ground state.", "The gap of an oxide of Zn, Cd, In or tetravalent Sn in r²SCAN is often half the real one."], "values": {"has_imaginary_modes": false, "highest_frequency_cm-1": 606, "optical_frequencies_at_gamma_cm-1": [89, 90, 90, 99, 99, 127, 127, 136, 136, 147, 147, 174, 174, 202, 234, 243, 243, 255, 309, 314, 314, 387, 405, 405, 427, 427, 433, 433, 433, 458, 458, 460, 476, 487, 487, 498, 518, 518, 536, 543, 547, 547, 549, 549, 557], "highest_longitudinal_frequency_at_gamma_cm-1": 604, "frequencies_at_zone_boundary_cm-1": {"M": [67, 71, 78, 82, 118, 122, 126, 130, 131, 134, 161, 164, 166, 166, 169, 175, 190, 213, 226, 230, 239, 287, 302, 304, 395, 413, 415, 427, 435, 453, 458, 460, 469, 482, 489, 492, 493, 503, 514, 518, 519, 524, 527, 528, 553, 556, 568, 606], "A": [72, 72, 76, 76, 110, 110, 110, 114, 114, 116, 117, 117, 121, 127, 143, 143, 184, 206, 265, 265, 265, 306, 331, 331, 411, 411, 427, 427, 446, 447, 447, 450, 450, 454, 454, 455, 457, 492, 522, 522, 545, 547, 549, 549, 554, 554, 555, 588], "L": [99, 100, 101, 103, 104, 107, 108, 117, 121, 121, 126, 133, 150, 151, 166, 178, 213, 215, 231, 241, 251, 292, 299, 320, 431, 433, 436, 436, 436, 439, 439, 443, 445, 454, 476, 483, 484, 501, 507, 520, 540, 542, 542, 552, 552, 553, 574, 587]}, "dispersion_cm-1": {"(ζ, 0, 0)": {"ζ = 0": [0, 0, 0, 89, 90, 90, 99, 99, 127, 127, 136, 136, 147, 147, 174, 174, 202, 234, 243, 243, 255, 309, 314, 316, 387, 405, 427, 427, 433, 433, 433, 454, 458, 459, 476, 487, 487, 498, 503, 518, 536, 540, 543, 547, 548, 549, 557, 604], "ζ = 1/4*": [38, 41, 85, 90, 105, 111, 112, 112, 125, 130, 134, 139, 154, 163, 175, 178, 201, 223, 234, 237, 247, 301, 308, 309, 390, 410, 423, 428, 433, 443, 446, 458, 459, 468, 479, 489, 491, 501, 508, 517, 527, 531, 536, 539, 553, 555, 563, 605], "ζ = 1/2": [67, 71, 78, 82, 118, 122, 126, 130, 131, 134, 161, 164, 166, 166, 169, 175, 190, 213, 226, 230, 239, 287, 302, 304, 395, 413, 415, 427, 435, 453, 458, 460, 469, 482, 489, 492, 493, 503, 514, 518, 519, 524, 527, 528, 553, 556, 568, 606]}, "(ζ, ζ, 0)": {"ζ = 0": [0, 0, 0, 89, 90, 90, 99, 99, 127, 127, 136, 136, 147, 147, 174, 174, 202, 234, 243, 243, 255, 309, 314, 316, 387, 405, 427, 427, 433, 433, 433, 454, 458, 459, 476, 487, 487, 498, 503, 518, 536, 540, 543, 547, 548, 549, 557, 604], "ζ = 1/3*": [86, 89, 92, 94, 95, 98, 135, 140, 146, 147, 151, 155, 169, 172, 175, 180, 186, 192, 225, 233, 237, 287, 296, 304, 400, 404, 430, 436, 436, 443, 462, 463, 465, 476, 480, 496, 506, 510, 513, 517, 518, 520, 529, 530, 531, 563, 577, 599], "ζ = 1/2": [67, 71, 78, 82, 118, 122, 126, 130, 131, 134, 161, 164, 166, 166, 169, 175, 190, 213, 226, 230, 239, 287, 302, 304, 395, 413, 415, 427, 435, 453, 458, 460, 469, 482, 489, 492, 493, 503, 514, 518, 519, 524, 527, 528, 553, 556, 568, 606]}, "(0, 0, ζ)": {"ζ = 0": [0, 0, 0, 89, 90, 90, 99, 99, 127, 127, 136, 136, 147, 147, 174, 174, 203, 234, 243, 243, 255, 313, 314, 314, 405, 405, 427, 427, 433, 433, 433, 451, 458, 458, 476, 487, 487, 494, 518, 518, 535, 542, 547, 547, 549, 549, 551, 588], "ζ = 1/4": [42, 42, 91, 91, 100, 101, 103, 103, 111, 111, 117, 132, 140, 140, 157, 157, 171, 244, 255, 256, 256, 308, 323, 323, 408, 408, 427, 427, 433, 433, 440, 448, 456, 456, 470, 475, 475, 493, 521, 521, 539, 546, 548, 548, 551, 551, 552, 589], "ζ = 1/2": [72, 72, 76, 76, 110, 110, 110, 114, 114, 116, 117, 117, 121, 127, 143, 143, 184, 206, 265, 265, 265, 306, 331, 331, 411, 411, 427, 427, 446, 447, 447, 450, 450, 454, 454, 455, 457, 492, 522, 522, 545, 547, 549, 549, 554, 554, 555, 588]}}, "density_of_states": {"bin_width_cm-1": 40, "percent_of_modes": [0, 3, 13, 13, 6, 5, 4, 6, 1, 1, 10, 13, 9, 12, 4, 1]}, "mean_frequency_cm-1": 329, "mean_frequency_by_element_cm-1": {"Mg": 357, "Zn": 185, "O": 451}, "debye_temperature_of_the_mean_frequency_K": 631, "widest_gap_cm-1": 56, "branch_groups": [{"branches": 21, "range_cm-1": [0, 265], "kinetic_energy_percent": {"Zn": 86, "O": 11}}, {"branches": 3, "range_cm-1": [287, 331], "kinetic_energy_percent": {"Mg": 42, "Zn": 37, "O": 21}}, {"branches": 23, "range_cm-1": [387, 577], "kinetic_energy_percent": {"O": 88}}, {"branches": 1, "range_cm-1": [583, 606], "kinetic_energy_percent": {"O": 72, "Mg": 23}}], "zero_point_energy_meV_per_atom": 61.2, "vibrational_free_energy_meV_per_atom": {"50 K": 61, "100 K": 59, "200 K": 49, "298 K": 31, "600 K": -61, "1000 K": -240}, "vibrational_entropy_J_per_K_mol_atoms": {"50 K": 1.6, "100 K": 5.7, "200 K": 14.0, "298 K": 21.1, "600 K": 36.4, "1000 K": 48.6}, "isochoric_heat_capacity_J_per_K_mol_atoms": {"50 K": 3.6, "100 K": 8.6, "200 K": 15.8, "298 K": 19.7, "600 K": 23.4, "1000 K": 24.4}, "isochoric_specific_heat_at_298_K_J_per_g_K": 0.517, "mean_on_site_force_constant_N_per_m": {"Mg": 215, "Zn": 177, "O": 205}, "rms_displacement_along_one_axis_at_298_K_Å": {"Mg": 0.083, "Zn": 0.087, "O": 0.084}, "rms_displacement_along_one_axis_at_0_K_Å": {"Mg": 0.05, "Zn": 0.043, "O": 0.054}, "rms_displacement_by_axis_at_298_K_Å": {"Mg": {"c": 0.087, "perpendicular to c": 0.081}, "Zn": {"c": 0.089, "perpendicular to c": 0.085}, "O": {"c": 0.086, "perpendicular to c": 0.083}}}, "structure": {"cell": {"a": 6.478, "c": 5.199}, "sites": [["Mg", "1a", 0, 0, 0], ["Zn", "1b", "1/3", "2/3", 0.4987], ["Zn", "3d", 0.5007, 0.4993, 0.998], ["Zn", "3d", 0.8332, 0.1668, 0.5005], ["O", "1a", 0, 0, 0.3792], ["O", "1b", "1/3", "2/3", 0.8799], ["O", "3d", 0.5001, 0.4999, 0.3796], ["O", "3d", 0.8342, 0.1658, 0.8809]], "relaxed_in": "r²SCAN", "starting_structure": "a calculated one from the Materials Project"}, "ground_state": {"method": "r²SCAN", "program": "dft", "energy_above_hull_meV_per_atom": 12, "magnetic_order": "none"}, "notes_on_the_results": {"notes": ["The zone's boundary is listed only where a wave doubles the cell. The softest mode there has 84% of its kinetic energy on Zn and 16% on O, and moves the atoms mostly perpendicular to c. Zn moves furthest."]}, "run_times": {"this_property": ["r²SCAN single point (16 atoms, 144 k-points): 17 s on 4 vCPUs (AMD EPYC).", "r²SCAN single point, 36 runs: from 6 s (16 atoms, 144 k-points) to 50 s (32 atoms, 72 k-points) on 16 vCPUs, summing to 10 min.", "r²SCAN single point, 96 runs: from 16 s (32 atoms, 72 k-points) to 55 s (64 atoms, 36 k-points) on 16 vCPUs (AMD EPYC), summing to 50 min.", "r²SCAN DFPT permittivity and Born charges with their ground state (16 atoms, 150 k-points, further k-points of its own for the field's response): 2.7 min on 4 vCPUs (Intel Xeon 6975P-C).", "phonopy, phonon spectrum and thermal properties from given force constants (16 atoms): 6 s on 4 vCPUs (AMD EPYC).", "phonopy, phonon density of states from given force constants (16 atoms): 4 s on 4 vCPUs (AMD EPYC).", "phonopy, phonon dispersion from given force constants (16 atoms): 1 s on 4 vCPUs (AMD EPYC).", "Together these used 16 vCPU-hours."]}}